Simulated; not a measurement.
{"material": "amorphous SiO₂/largely crystalline HfO₂ with an oxide layer of 75% Ba and 25% B", "family": "dipole layers between amorphous silica and largely crystalline hafnia", "design": {"dopant": "B", "codopant": "Ba", "share": 75}, "added_cations_1e14_per_cm2": {"B": 1.81, "Ba": 5.44}, "method": "Learned potentials made this structure. NEP89 quenched the two films, and PET-MAD relaxed them, and then, with every mass set to 25 u, melted the middle of the stack at 5000 K, held it at 3200 K for 4.5 ps, cooled it to 1400 K in 9 ps and then to 100 K, and relaxed it. r²SCAN at 500 eV (PAW, Γ point, dipole correction) then relaxed it for up to 12 steps, towards 0.12 eV/Å. Atoms tagged 0 stayed where the potentials put them, and those tagged 2 moved as one body. The undoped stacks' and crystalline oxides' values were calculated beforehand in the DFT code, with the same PAW files. A threshold shift is the vacuum step of a blank, which is the same stack with a layer of HfO₂, less this stack's.", "check_against_measurements": "This method missed its check: for six elements, differences between mean shifts were 0.32 V off, where 0.25 was allowed and predicting no change gives 0.44. That supports a large change's direction, and not its size. The other quantities are unchecked. No measured shift was compared for B. No measured shift was compared for Ba.", "limits": "There is no silicon channel, gate metal or fixed charge, and the layer was put at the interface by hand. The potentials have no explicit long-range electrostatics. PET-MAD's energies favour large dipoles more than r²SCAN's do, so it probably exaggerates differences between layers. The slab's free faces can set its gap. The melt's height is fixed by an assumed volume for each oxide, which the added thickness mostly repeats.", "note": "This is one small glass. Its step scatters from glass to glass by 0.6 to 1.2 V, depending on the layer, so only the mean of many is a prediction. A state's shares are as the DFT code divides it among the atoms, and another division would give other shares.", "zero_of_the_shifts": "The blank only adds HfO₂ to HfO₂, which should shift nothing, yet its vacuum step lies 0.26 ± 0.05 V from that of the stack with no layer, for an unknown cause. So the zero of these shifts is unsure by about that much, and those from the blank were mostly more negative than the measured ones.", "threshold_shift_of_all_cells_V": {"mean": -1.201, "standard_error": 0.093, "cells": 127, "mean_from_the_stack_with_no_layer": -0.94}, "r2SCAN": {"vacuum_step_hafnia_less_silica_eV": -0.51, "slab_gap_eV": 3.931, "highest_filled_state_shares": {"Si": 0.0, "O": 0.93, "Hf": 0.01, "Ba": 0.05, "B": 0.01}, "lowest_empty_state_shares": {"Si": 0.1, "O": 0.62, "Hf": 0.14, "Ba": 0.14, "B": 0.01}, "threshold_shift_V": -1.034, "largest_force_left_eV_per_angstrom": 0.085, "dopants": {"B": {"effective_coordination_number": 2.95, "oxygen_bond_angstrom": 1.378, "share_of_its_oxygens_on_Si": 0.17, "share_of_its_oxygens_on_Hf": 0.5}, "Ba": {"effective_coordination_number": 5.33, "oxygen_bond_angstrom": 2.701, "share_of_its_oxygens_on_Si": 0.32, "share_of_its_oxygens_on_Hf": 0.59}}, "Si_O_Si_bridges": 46, "oxygens_on_one_Si": 4, "O_O_bonds": 0}, "structure_from_the_learned_potentials": {"cell_angstrom": [10.5, 10.5, 29.0], "elements": "Si O Si Si Si O O O O Si O O Si O O O O O Si O O Si O O Si Si O Si O Si O O O O Si O O Si O Si O O O Si Si O Si Si Si O Si O O O Si O O O O O O O O Si O O O O O Si O O Hf O Hf O O O O O O Hf O O O Hf Hf O Hf O O Hf Hf Hf O O Hf O Hf O O Hf Hf Hf O Hf O O O Hf O O Hf Hf Hf O O O O O O Hf O O Hf O O O O O O O O O O Hf O O Hf Hf O O O O O O Ba O O B O O O B Ba Ba O O Ba Ba Ba", "tags": "00001001110001000001110011011001110110111000011011000011100110111100100022121212221221212222211121112112212222112212212112211122222111111211111111111111111111111", "positions_angstrom": [[8.664, 9.329, 6.038], [10.185, 8.838, 5.977], [7.684, 6.596, 5.891], [7.259, 2.282, 8.317], [7.826, 8.823, 11.437], [2.057, 10.131, 5.959], [5.978, 1.662, 7.523], [2.664, 5.4, 10.949], [3.922, 7.572, 11.69], [2.745, 2.348, 8.93], [9.453, 3.037, 5.044], [3.985, 9.291, 7.434], [4.941, 5.082, 6.064], [10.402, 10.45, 9.398], [10.035, 4.465, 7.293], [1.264, 8.725, 8.023], [8.048, 9.364, 7.558], [1.68, 3.224, 8.09], [7.469, 8.053, 8.358], [3.824, 10.058, 12.681], [3.549, 7.272, 9.163], [0.579, 10.261, 13.654], [6.226, 5.941, 5.548], [8.746, 0.332, 5.428], [5.215, 4.379, 9.018], [3.824, 6.435, 10.526], [8.416, 2.32, 7.202], [9.209, 0.725, 10.187], [4.089, 3.216, 9.217], [5.539, 1.998, 5.978], [4.389, 0.881, 5.707], [0.468, 6.208, 12.179], [0.146, 7.988, 10.295], [7.884, 1.312, 9.461], [3.386, 0.126, 6.748], [2.08, 1.935, 10.367], [0.443, 4.916, 9.754], [2.026, 5.938, 5.912], [8.662, 10.252, 11.368], [3.684, 9.251, 11.35], [6.695, 3.668, 8.978], [6.88, 1.986, 5.055], [7.811, 8.13, 5.29], [4.512, 8.522, 8.736], [0.859, 4.606, 8.207], [9.92, 2.019, 10.87], [0.922, 2.121, 11.487], [1.22, 8.806, 6.401], [1.124, 5.056, 11.224], [5.116, 5.452, 10.259], [9.922, 4.499, 5.664], [8.8, 5.603, 5.269], [1.813, 5.718, 7.513], [5.887, 7.891, 8.217], [10.378, 7.696, 11.856], [1.029, 3.655, 12.063], [6.566, 8.989, 12.341], [4.932, 5.23, 7.668], [3.539, 5.602, 5.446], [0.518, 8.821, 12.833], [0.963, 1.054, 12.706], [0.9, 5.006, 5.148], [4.707, 9.462, 10.049], [0.955, 9.187, 9.536], [7.782, 8.23, 9.916], [9.575, 0.114, 14.317], [4.967, 3.49, 5.754], [1.839, 7.519, 5.659], [2.221, 9.461, 10.511], [8.409, 1.913, 5.631], [7.998, 6.759, 7.506], [3.024, 1.074, 7.992], [6.255, 5.225, 22.43], [7.367, 3.475, 22.139], [5.332, 10.46, 19.808], [10.088, 10.473, 21.942], [2.608, 1.884, 16.665], [7.697, 1.726, 23.953], [3.225, 3.795, 18.862], [4.888, 1.722, 23.905], [10.087, 3.468, 21.938], [3.591, 10.472, 23.528], [8.426, 3.77, 14.761], [2.118, 10.472, 22.136], [7.368, 10.477, 22.14], [2.154, 8.545, 18.629], [1.003, 1.722, 22.419], [5.775, 5.209, 20.19], [1.005, 8.722, 22.421], [2.446, 8.723, 23.951], [2.446, 1.725, 23.945], [8.843, 3.472, 23.526], [1.005, 5.221, 22.42], [9.758, 3.399, 19.696], [8.864, 1.496, 19.358], [0.759, 8.636, 20.336], [6.256, 8.726, 22.428], [8.572, 3.551, 17.895], [9.766, 7.017, 19.674], [0.692, 3.37, 18.271], [4.839, 10.475, 21.946], [4.946, 7.135, 19.805], [1.811, 5.222, 18.416], [8.842, 10.475, 23.528], [7.699, 5.223, 23.956], [2.122, 1.831, 18.529], [10.14, 1.723, 23.898], [4.889, 5.224, 23.904], [2.117, 6.972, 22.138], [6.252, 1.726, 22.429], [1.513, 10.017, 14.879], [8.857, 1.053, 16.353], [3.591, 6.971, 23.53], [3.589, 3.472, 23.529], [10.095, 10.457, 19.825], [10.086, 6.971, 21.938], [4.889, 8.722, 23.901], [1.174, 10.454, 18.485], [2.446, 5.222, 23.95], [6.619, 10.421, 18.218], [6.186, 1.764, 20.354], [8.845, 6.973, 23.529], [7.699, 8.729, 23.955], [0.769, 1.788, 20.321], [4.901, 3.298, 19.836], [3.156, 6.615, 19.103], [4.838, 6.973, 21.945], [10.141, 5.22, 23.895], [4.838, 3.473, 21.946], [2.118, 3.474, 22.133], [10.141, 8.718, 23.897], [6.032, 3.436, 18.207], [1.836, 5.138, 16.452], [8.892, 8.9, 19.311], [6.118, 7.002, 18.22], [7.461, 8.54, 17.478], [0.663, 5.2, 20.199], [7.367, 6.976, 22.145], [7.376, 1.821, 17.589], [7.349, 5.23, 18.188], [6.196, 8.688, 20.384], [0.704, 7.043, 18.256], [9.111, 9.178, 16.25], [8.632, 5.219, 19.853], [8.794, 7.688, 12.19], [6.175, 1.76, 16.026], [6.193, 7.098, 13.909], [6.96, 5.134, 16.153], [3.883, 1.386, 19.402], [7.219, 4.352, 15.009], [8.624, 6.806, 17.824], [6.158, 4.21, 14.131], [2.664, 8.465, 16.802], [9.202, 10.405, 15.692], [0.695, 7.483, 15.615], [7.24, 1.671, 13.704], [3.907, 9.047, 19.446], [6.373, 8.583, 15.897], [0.177, 3.092, 15.705], [3.956, 10.221, 15.442], [4.393, 3.771, 16.123]]}, "structure_after_r2SCAN": {"cell_angstrom": [10.5, 10.5, 29.0], "elements": "Si O Si Si Si O O O O Si O O Si O O O O O Si O O Si O O Si Si O Si O Si O O O O Si O O Si O Si O O O Si Si O Si Si Si O Si O O O Si O O O O O O O O Si O O O O O Si O O Hf O Hf O O O O O O Hf O O O Hf Hf O Hf O O Hf Hf Hf O O Hf O Hf O O Hf Hf Hf O Hf O O O Hf O O Hf Hf Hf O O O O O O Hf O O Hf O O O O O O O O O O Hf O O Hf Hf O O O O O O Ba O O B O O O B Ba Ba O O Ba Ba Ba", "tags": "00001001110001000001110011011001110110111000011011000011100110111100100022121212221221212222211121112112212222112212212112211122222111111211111111111111111111111", "positions_angstrom": [[8.664, 9.329, 6.038], [10.185, 8.838, 5.977], [7.684, 6.596, 5.891], [7.259, 2.282, 8.317], [7.836, 8.79, 11.418], [2.057, 10.131, 5.959], [5.978, 1.662, 7.523], [2.662, 5.39, 10.931], [3.891, 7.584, 11.659], [2.761, 2.356, 8.915], [9.453, 3.037, 5.044], [3.985, 9.291, 7.434], [4.941, 5.082, 6.064], [10.385, 10.411, 9.365], [10.035, 4.465, 7.293], [1.264, 8.725, 8.023], [8.048, 9.364, 7.558], [1.68, 3.224, 8.09], [7.469, 8.053, 8.358], [3.802, 10.121, 12.585], [3.551, 7.265, 9.143], [0.644, 10.157, 13.525], [6.226, 5.941, 5.548], [8.746, 0.332, 5.428], [5.224, 4.385, 9.02], [3.815, 6.434, 10.51], [8.416, 2.32, 7.202], [9.214, 0.706, 10.154], [4.105, 3.217, 9.201], [5.539, 1.998, 5.978], [4.389, 0.881, 5.707], [0.442, 6.14, 12.15], [0.154, 7.909, 10.222], [7.878, 1.302, 9.451], [3.386, 0.126, 6.748], [2.116, 1.922, 10.34], [0.433, 4.887, 9.749], [2.026, 5.938, 5.912], [8.662, 10.221, 11.315], [3.666, 9.256, 11.303], [6.704, 3.672, 8.972], [6.88, 1.986, 5.055], [7.811, 8.13, 5.29], [4.512, 8.522, 8.736], [0.859, 4.606, 8.207], [9.948, 1.997, 10.808], [0.946, 2.081, 11.441], [1.22, 8.806, 6.401], [1.129, 5.004, 11.21], [5.116, 5.456, 10.259], [9.922, 4.499, 5.664], [8.8, 5.603, 5.269], [1.813, 5.718, 7.513], [5.887, 7.891, 8.217], [10.391, 7.633, 11.784], [1.065, 3.604, 12.043], [6.56, 8.949, 12.289], [4.932, 5.23, 7.668], [3.539, 5.602, 5.446], [0.645, 8.733, 12.679], [1.011, 0.99, 12.618], [0.9, 5.006, 5.148], [4.703, 9.473, 10.025], [0.94, 9.157, 9.525], [7.802, 8.195, 9.902], [9.587, -0.085, 14.036], [4.967, 3.49, 5.754], [1.839, 7.519, 5.659], [2.214, 9.454, 10.459], [8.409, 1.913, 5.631], [7.998, 6.759, 7.506], [3.024, 1.074, 7.992], [6.479, 4.94, 21.99], [7.59, 3.19, 21.7], [5.523, 10.179, 19.397], [10.312, 10.188, 21.502], [2.832, 1.665, 16.263], [7.921, 1.441, 23.514], [3.428, 3.525, 18.444], [5.112, 1.438, 23.466], [10.311, 3.183, 21.498], [3.814, 10.187, 23.089], [8.575, 3.44, 14.322], [2.342, 10.187, 21.697], [7.592, 10.192, 21.7], [2.368, 8.245, 18.197], [1.227, 1.437, 21.979], [5.994, 4.933, 19.778], [1.229, 8.438, 21.982], [2.67, 8.438, 23.512], [2.67, 1.44, 23.505], [9.067, 3.188, 23.087], [1.229, 4.936, 21.98], [9.977, 3.127, 19.292], [9.091, 1.234, 19.004], [0.994, 8.356, 19.9], [6.48, 8.442, 21.988], [8.776, 3.278, 17.505], [9.983, 6.746, 19.271], [0.896, 3.101, 17.852], [5.063, 10.19, 21.506], [5.145, 6.846, 19.376], [2.01, 4.942, 17.989], [9.066, 10.19, 23.089], [7.923, 4.939, 23.516], [2.338, 1.576, 18.117], [10.364, 1.438, 23.458], [5.113, 4.939, 23.464], [2.341, 6.688, 21.698], [6.476, 1.441, 21.989], [1.524, 9.95, 14.785], [9.041, 0.818, 16.118], [3.815, 6.687, 23.09], [3.812, 3.188, 23.089], [10.331, 10.186, 19.388], [10.31, 6.686, 21.498], [5.113, 8.437, 23.462], [1.422, 10.174, 18.06], [2.67, 4.937, 23.51], [6.83, 10.156, 17.845], [6.407, 1.501, 19.891], [9.069, 6.688, 23.09], [7.923, 8.444, 23.515], [1.011, 1.51, 19.89], [5.108, 3.035, 19.407], [3.355, 6.334, 18.681], [5.062, 6.688, 21.505], [10.365, 4.936, 23.455], [5.062, 3.188, 21.506], [2.342, 3.189, 21.693], [10.365, 8.433, 23.458], [6.22, 3.23, 17.778], [2.026, 4.874, 16.023], [9.111, 8.63, 18.942], [6.306, 6.689, 17.793], [7.62, 8.282, 17.163], [0.887, 4.919, 19.779], [7.591, 6.691, 21.705], [7.527, 1.572, 17.271], [7.579, 4.964, 17.781], [6.406, 8.398, 19.937], [0.902, 6.751, 17.839], [9.226, 8.938, 15.935], [8.852, 4.952, 19.448], [8.821, 7.667, 12.155], [6.323, 1.497, 15.708], [6.301, 6.832, 13.736], [7.227, 4.917, 15.717], [4.102, 1.12, 18.97], [7.414, 4.094, 14.588], [8.831, 6.555, 17.435], [6.314, 3.992, 13.751], [2.837, 8.115, 16.362], [9.296, 10.181, 15.419], [0.796, 7.22, 15.274], [7.239, 1.411, 13.365], [4.147, 8.765, 18.936], [6.514, 8.362, 15.599], [0.331, 2.808, 15.321], [4.098, 10.017, 15.199], [4.558, 3.545, 15.716]]}, "run_times": ["melt and quench of 2 cells with the learned potential PET-MAD, 64 runs (161 atoms): 2,412 to 5,776 s each on 4 vCPUs (AMD EPYC, Intel Xeon).", "r²SCAN relaxation, 127 runs (161 atoms): 145 to 1,361 s each on 16 vCPUs (AMD EPYC, Intel Xeon).", "HSE06 single point, 4 runs (161 atoms): 415 to 1,049 s each on 16 vCPUs (AMD EPYC, Intel Xeon)."]}